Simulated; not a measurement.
{"formula": "RbCoRuCl6", "space_group": "C2", "property": "Bader charges", "method": {"name": "r²SCAN+U+rVV10 (U = 2.3 eV on Co), with Bader's analysis of the density", "program": "our DFT code", "known_error": "In our tests on over 100 crystals, our DFT code's and VASP's mean charges of an element differed by 0.01 e in the median, and by about 0.3 e at most, in perchlorates, where our DFT code's match a calculation with all the electrons."}, "notes": ["A Bader charge is not an oxidation state: in a salt it's usually smaller, and in an alloy it also counts how the atoms share the space.", "Our own script averages the atoms' charges, and gives any maximum of the density on a bond between two like atoms of a non-metal or metalloid to those atoms.", "The remaining notes are on the crystal's structure and ground state.", "The crystal's structure is within 0.1 Å of space group P312.", "r²SCAN+U+rVV10 can choose the wrong magnetic order, or give one to a crystal that really has none.", "With a U, an order of the d orbitals can distort a crystal far more than it really does."], "caution": "The crystal's structure or ground state is in some doubt; see the notes after the results.", "values": {"mean_charges_e": {"Rb": 0.89, "Co": 1.27, "Ru": 1.23, "Cl": -0.56}, "mean_basin_volumes_Å3": {"Rb": 28.4, "Co": 10.5, "Ru": 13.4, "Cl": 28.8}}, "structure": {"cell": {"a": 6.212, "b": 10.74, "c": 7.334, "beta": 90.46}, "sites": [["Rb", "2a", 0, 0, 0], ["Co", "2b", 0, 0.6691, 0.5], ["Ru", "2b", 0, 0.3334, 0.5], ["Cl", "4c", 0.1293, 0.4975, 0.689], ["Cl", "4c", 0.1737, 0.1872, 0.6869], ["Cl", "4c", 0.1869, 0.8223, 0.6853]], "relaxed_in": "r²SCAN+U+rVV10 (U = 2.3 eV on Co)", "starting_structure": "a calculated one from the Alexandria database"}, "ground_state": {"method": "r²SCAN+U+rVV10", "program": "our DFT code", "energy_above_hull_meV_per_atom": 50, "magnetic_order": "antiferromagnetic", "kind_of_order_is_decided_in_this_method": false}, "notes_on_the_results": {"notes": ["The basins leave out 8% of the cell, where the density is under 0.001 electrons per bohr³.", "The remaining notes are on the crystal's structure and ground state.", "The crystal's relaxation began in space group P312 with 9 atoms in the primitive cell, and didn't keep that symmetry.", "The magnetic order is undecided, since the lowest states are too close to rank with confidence.", "The gap depends on the order: in r²SCAN+U+rVV10 and on the same k-points, another state, with a net moment of 2.0 μB per formula unit, has a gap that is 0.12 eV narrower.", "The crystal has moments on Ru, which has no U, and in our tests on such compounds the gap in r²SCAN+U+rVV10 was typically a third of HSE06's.", "The ground state leaves out spin–orbit coupling, which is strong on Ru, and can change or remove the moments, and with them the order and any gap."]}, "run_times": {"this_property": ["Our DFT code, r²SCAN+U+rVV10 single point with Bader charges (18 atoms, 80 k-points, spin-polarised): 75 s on 16 vCPUs (Intel Xeon)."]}}